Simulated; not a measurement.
{"formula": "Ag2FeSn3Se8", "space_group": "R-3m", "property": "relaxed structure and formation energy", "method": {"name": "r²SCAN", "program": "our DFT code", "known_error": "On magnetic metals in our tests, it missed measured formation enthalpies by 0.08 eV per atom and volumes by 2% on average. Its competing phases and elements may have used one too. Put on one zero, their energies agreed within 0.13 meV per atom in nine of ten, but about one magnetic run in fifty ended in another state."}, "notes": ["A learned potential took the relaxation's first steps, and DFT finished it. No distortion of lower symmetry was looked for, except any that an order of spins or orbitals brings, so the crystal may be unstable against one.", "The values with spin–orbit coupling rest on a further run, with no atom moved and the spins started along c. All the others leave it out. In our tests on six compounds, our DFT code and VASP differed by 0.01 eV per atom on average in the coupling's effect on the formation energy.", "The hull is built from a list of measured and predicted phases of these elements, in the same method. Most of those were relaxed by a learned potential and then loosely by DFT, which in a few left the potential's cell as it was.", "In our tests the cohesive energies of 22 transition metals missed by 0.4 eV per atom on average, and a compound carries its elements' errors in proportion.", "The states at the Fermi level are averaged over about 0.1 eV.", "A label such as Se1 counts that element's sites, in the structure's order.", "Our list of phases has no other structure of this formula, so none was compared.", "Without a U, r²SCAN can turn an insulating sulfide or selenide with moments into a metal, as r²SCAN did GaV₄S₈ in our tests, though most such metals had no gap in HSE06 either.", "r²SCAN can give a metal moments that are too large, or that the real one lacks, and can choose the wrong order."], "structure": {"cell": {"a": 7.974, "c": 19.186}, "sites": [["Ag", "6c", 0, 0, 0.3896], ["Fe", "3a", 0, 0, 0], ["Sn", "9d", 0.5, 0, 0.5], ["Se", "6c", 0, 0, 0.2475], ["Se", "18h", 0.1503, 0.8497, 0.0832]], "relaxed_in": "r²SCAN", "before_relaxation": {"source": "a calculated one, made by putting other elements into a structure from the Materials Project or the Crystallography Open Database and relaxing it with the learned potential PET-OMat", "space_group": "R-3m", "cell": {"a": 7.962, "c": 19.071}, "sites": [["Ag", "6c", 0, 0, 0.3874], ["Fe", "3a", 0, 0, 0], ["Sn", "9d", 0.5, 0, 0.5], ["Se", "6c", 0, 0, 0.2479], ["Se", "18h", 0.144, 0.856, 0.0762]]}}, "values": {"formation_energy_eV_per_atom": -0.362, "energy_above_hull_meV_per_atom": 12, "cohesive_energy_eV_per_atom": 3.25, "band_gap_eV": 0.0, "states_at_fermi_level_per_eV_per_atom": 0.08, "unenhanced_sommerfeld_coefficient_mJ_per_K2_per_mol_of_atoms": 0.19, "density_g_per_cm3": 5.94, "volume_Å3_per_atom": 25.16, "magnetic_order": "antiferromagnetic", "kind_of_order_is_decided_in_this_method": true, "net_moment_μB_per_formula_unit": 0.0, "formation_energy_with_spin_orbit_eV_per_atom": -0.351, "band_gap_with_spin_orbit_eV": 0.0, "states_at_fermi_level_with_spin_orbit_per_eV_per_atom": 0.28, "dimensions_of_bonding": 3, "is_polar": false, "nearest_neighbours_Å": {"Ag–Se": 2.58, "Fe–Se": 2.62, "Sn–Se": 2.72}, "neighbours": {"Ag": "4 Se (3 at 2.58 and 1 at 2.73 Å) [AgSe₄ tetrahedron, angles 102 to 116°]", "Fe": "6 Se at 2.62 Å [FeSe₆ octahedron, angles 87 to 93°]", "Sn": "6 Se (4 at 2.72 and 2 at 2.78 Å) [SnSe₆ octahedron, angles 83 to 97°]", "Se1": "1 Ag at 2.73 Å and 3 Sn at 2.78 Å", "Se2": "1 Ag at 2.58 Å, 1 Fe at 2.62 Å and 2 Sn at 2.72 Å"}, "shortest_distances_of_other_pairs_Å": {"Fe–Sn": 3.94, "Sn–Sn": 3.99}, "lowest_mixture_of_other_formulas": [{"formula": "AgSn4Se8", "space_group": "R-3m", "share_of_atoms": 0.619, "formation_energy_eV_per_atom": -0.402, "structure_is_from": "Alexandria"}, {"formula": "AgFeSe2", "space_group": "Ibam", "share_of_atoms": 0.286, "formation_energy_eV_per_atom": -0.327, "structure_is_from": "our own calculations"}, {"formula": "AgSnSe2", "space_group": "R-3m", "share_of_atoms": 0.095, "formation_energy_eV_per_atom": -0.337, "structure_is_from": "the Materials Project"}], "energy_above_that_mixture_meV_per_atom": 12}, "notes_on_the_results": {"notes": ["Through its 4 Se, Ag shares corners with 3 Fe and 9 Sn. Through its 6 Se, Fe shares edges with 6 Sn, and corners with 6 Ag. Through its 6 Se, Sn shares edges with 2 Fe and 4 Sn, and corners with 6 Ag.", "The formation energy is relative to fcc Ag, ferromagnetic bcc Fe, grey Sn and trigonal Se.", "In its magnetic order, a distortion shifts atoms by up to 0.02 Å, which is averaged out in the structure that is given. Before that averaging, Fe has 6 Se (2 at 2.59 and 4 at 2.63 Å)."]}, "run_times": {"relaxation_and_ground_state": ["The learned potential PET-OMat, first guess at the structure, which DFT may not use (14 atoms): 8 s on 4 vCPUs (AMD EPYC).", "Our DFT code, r²SCAN single point, 8 runs (14 atoms): from 10 s (50 k-points, light settings) to 32 s (98 k-points, spin-polarised, light settings) on 4 vCPUs (AMD EPYC), summing to 2.9 min.", "Our DFT code, r²SCAN single point, 5 runs: from 12 s (14 atoms, 128 k-points, spin-polarised, light settings) to 57 s (28 atoms, 147 k-points, spin-polarised) on 16 vCPUs (AMD EPYC), summing to 3.0 min.", "Our DFT code, r²SCAN relaxation, 5 runs: from 22 s (14 atoms, 5×5×5 k-mesh, spin-polarised, 6 steps) to 1.7 min (28 atoms, 64 k-points, spin-polarised, 7 steps) on 16 vCPUs (AMD EPYC), summing to 3.7 min.", "Our DFT code, r²SCAN single point, 6 runs (spin-polarised): from 19 s (14 atoms, 128 k-points, light settings) to 83 s (14 atoms, 7×7×7 k-mesh) on 16 vCPUs (AMD EPYC), summing to 4.2 min.", "Our DFT code, r²SCAN single point (14 atoms, 98 k-points, spin-polarised, light settings): 45 s on 4 vCPUs (AMD EPYC).", "Our DFT code, r²SCAN relaxation (14 atoms, 5×5×5 k-mesh, spin-polarised, 7 steps): 2.6 min on 16 vCPUs (AMD EPYC).", "Our DFT code, r²SCAN single point with band energies (28 atoms, 147 k-points, bands at 102 k-points, spin-polarised): 2.2 min on 16 vCPUs (AMD EPYC).", "Our DFT code, r²SCAN single point with density of states (28 atoms, 30 k-points, 240-point k-mesh for the density of states, spin-polarised): 84 s on 16 vCPUs (AMD EPYC).", "Our DFT code, r²SCAN+SOC single point with density of states (28 atoms, 30 k-points, 240-point k-mesh for the density of states): 45 min on 16 vCPUs (AMD EPYC).", "Together these used 17 vCPU-hours."]}}